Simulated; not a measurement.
{"subject": "Segregation of Cu in place of Sc to the coincidence interface of Al3Sc(111) with Ta-terminated WC-type TaN(0001)", "series": ["Guests in place of Sc at the coincidence interface of Al3Sc(111) with Ta-terminated WC-type TaN(0001), in which the guest changes", "Cu in place of Sc at the interfaces of Al3Sc (L12), in which the other material or the faces that meet changes"], "method": "Plane-wave PAW r²SCAN, at a cutoff of 510 eV, with no spin–orbit coupling, zero-point energy or entropy. The periodic cell has 156 sites and one guest for every 0.87 nm² of the interface, 10.0 Å from its images. Its size is fixed, and its second interface, whose atoms are held, is 14.3 Å away across the Al3Sc. The learned potential PET-MAD proposed forms at the interface from 24 starts. r²SCAN relaxed 2 of those forms, mostly the likeliest to be lowest. The perfect crystal, in a cell of 108 sites, was searched likewise. Throughout, the perfect crystal included, the guest replaces one Sc atom. It may prefer another sort of site, which isn't compared here. A guest beside a vacancy wasn't tried, and a large one may lie lower there. Nor was it tried on the sites of the TaN or inside that, where it may lie lower. Relaxations ran to 0.015 eV/Å, looser than the program's default, on 4 k-points with a Gaussian smearing of 0.25 eV. Each energy is a single point on 27 k-points, at a smearing of 0.15 eV, with a search for lower electronic states, extrapolated to no smearing. In those the program solves a few k-points and interpolates to the rest, which isn't its default, and the search's trials take a coarser mesh. The other cells' meshes are about as dense. The other methods are such single points on r²SCAN's lowest structures, scaled to their own volume of Al3Sc: PBEsol (480 eV, lengths × 0.9961) and RPBE (480 eV, lengths × 1.0128). Neighbours are an element's atoms up to 1.25 times as far as its nearest. A Bader charge is left out where the program warned that the basins are ill-defined. A segregation energy is a form's energy less that of the guest's lowest form in the perfect crystal, so a negative one means that the interface binds it. Whether the guest would dissolve or precipitate isn't tested.", "known_errors": "In our tests on 6 cases at interfaces, twice the area moved the lowest segregation energy by 0.04 eV on average (8% of the mean size, and at most 0.11 eV), and the change in the work of separation by 0.07 eV on average (8% of the mean size, and at most 0.18 eV). Harder searches on other potentials found a form over 0.05 eV lower, in the bulk or at the interface, in none of 20 random cases, and on the faces in 4 of 20. None of those tests had a compound wire or SiO2. ", "lab_check": "Too few measurements could be compared to pass or fail our segregation energies at interfaces. Against the only one, a loosely measured enthalpy at Al's interface with Al₂O₃, r²SCAN bound the guest too weakly, by 57% of the measured size.", "clean_interface": {"method": "r²SCAN", "surface_cells_of_wire_and_partner": [1, 4], "angle_between_their_shortest_lattice_vectors_deg": 0.0, "wire_strain_percent": 0, "partner_principal_strains_percent": [-1.6, -1.6], "wire_thickness_A": 14.3, "partner_thickness_A": 11.1, "wire_atoms_in_a_full_layer": 12, "wire_atoms_added_at_the_interface": 0, "wires_outer_layers": [{"atoms": 12, "spacing_from_the_partners_first_layer_A": 2.37}], "pairs_across_the_interface": {"Al-N": {"shortest_A": 3.78}, "Al-Ta": {"shortest_A": 2.82, "within_3.49_A": {"pairs_per_nm2": 31.1, "mean_A": 2.85}}, "Sc-N": {"shortest_A": 4.02}, "Sc-Ta": {"shortest_A": 3.06, "within_4.08_A": {"pairs_per_nm2": 10.4, "mean_A": 3.06}}}, "work_of_separation_J_m2": 4.36, "work_of_parting_one_layer_within_the_wire_J_m2": 2.73, "found_by": "learned potentials' searches over translations and the number of the wire's formula units, with the lowest forms relaxed in r²SCAN. The orientation and termination were chosen, and the interface was kept sharp."}, "in_the_perfect_crystal": [{"form": "in place of Sc", "r²SCAN": {"site_without_the_guest": {"neighbours": "12 Al at a mean 2.89 Å", "Voronoi_volume_A3": 17.1}, "guest_off_that_site_A": 0.47, "guest_to_neighbours_A": {"Al": [2.56, 2.56, 2.56, 2.57, 2.83, 2.83, 2.85, 2.86, 3.15, 3.15, 3.16, 3.18]}, "guest_Voronoi_volume_A3": 15.9, "largest_move_of_the_host_A": 0.09, "guest_Bader_charge_e": -0.91}}], "at_the_interface": [{"form": "in place of Sc, 1.4 Å from the plane", "such_places_per_nm2": 3.46, "r²SCAN": {"site_without_the_guest": {"neighbours": "9 Al at a mean 2.88 Å and 3 Ta at a mean 3.06 Å", "Voronoi_volume_A3": 17.6}, "guest_to_neighbours_A": {"Al": [2.82, 2.82, 2.83, 2.83, 2.83, 2.83, 2.87, 2.87, 2.87], "Ta": [2.9, 2.9, 2.9], "N": [3.87, 4.8, 4.8, 4.8, 4.8, 4.8, 4.8]}, "guest_Voronoi_volume_A3": 16.5, "largest_move_of_the_host_A": 0.1, "guest_Bader_charge_e": -0.51, "segregation_energy_eV": -0.62}}, {"form": "in place of Sc, 3.6 Å from the plane", "such_places_per_nm2": 3.46, "r²SCAN": {"site_without_the_guest": {"neighbours": "12 Al at a mean 2.92 Å", "Voronoi_volume_A3": 17.5}, "guest_off_that_site_A": 0.56, "guest_to_neighbours_A": {"Al": [2.55, 2.56, 2.59, 2.6, 2.83, 2.84, 2.85, 3.01, 3.15, 3.15], "Sc": [3.51, 4.0, 4.01, 4.26, 4.27]}, "guest_Voronoi_volume_A3": 16.4, "largest_move_of_the_host_A": 0.1, "segregation_energy_eV": -0.06}}], "lowest_form": {"segregation_energy_eV": {"r²SCAN": -0.62, "PBEsol": -0.57, "RPBE": -0.46}, "agreement": "The methods agree on the sign. In r²SCAN, PBEsol and RPBE the interface binds the guest. They span 0.16 eV, or 26% of the largest."}, "cohesion": {"method": "The cell is parted between its two materials by 13 Å of vacuum, with a dipole correction, and relaxed. The change in the work of separation is the guest's energy on the faces less that in its lowest form at the interface (Rice and Wang's measure), so a positive one strengthens it and a negative one embrittles it. This is ideal brittle parting, with no plasticity, and it matters only as far as the guest gathers there. r²SCAN relaxed 4 of the potential's forms on the faces. The two materials stay joined at the cell's second interface.", "lab_check": "This sort missed its lab check, of the sign of a guest's effect on adhesion. With the guest in the lowest form that counted on either face, r²SCAN (in some cases r²SCAN+rVV10) had the right sign in 12 of 13 cases where it lowers a measured adhesion, and in 6 of 11 where it raises one (3 of 11 before we found values on oxides' faces unsound, and stopped counting them). With the guest kept on the wire's face those were 9 of 13 and 9 of 11. Most of the measurements are loose, and a bare face can be far more reactive than a real one.", "doubts": ["Some of these results are doubtful; see the notes after them."], "with_the_guest_on_the_face_of_the_wire": {"form": "in place of Sc, 0.4 Å beneath the outermost plane of the face of Al3Sc, though open to the vacuum", "r²SCAN": {"site_without_the_guest": {"neighbours": "9 Al at a mean 2.88 Å"}, "guest_off_that_site_A": 0.44, "guest_to_neighbours_A": {"Al": [2.55, 2.55, 2.59, 2.6, 2.81, 2.87, 2.89]}, "largest_move_of_the_host_A": 0.12, "guest_Bader_charge_e": -1.02, "change_in_work_function_eV": -0.05, "segregation_energy_eV": -0.54}, "change_in_work_of_separation_eV_per_guest": {"r²SCAN": 0.08, "PBEsol": 0.07, "RPBE": 0.12}, "at_this_coverage": {"r²SCAN": {"J_m2": 0.01, "percent_of_the_clean_work": 0.3}}, "agreement": "The methods agree on the sign. In r²SCAN, PBEsol and RPBE it raises the work of separation of the interface. They span 0.05 eV, or 42% of the largest."}, "with_the_guest_on_the_face_of_the_other_material": {"form": "2.0 Å beyond the outermost plane of the face of TaN, with one Sc site left empty on the other face", "r²SCAN": {"site_without_the_guest": {"neighbours": "9 Al at a mean 2.88 Å"}, "guest_to_neighbours_A": {"Ta": [2.59, 2.59, 2.59], "N": [3.42]}, "largest_move_of_the_host_A": 0.14, "guest_Bader_charge_e": -0.4, "change_in_work_function_eV": -0.46, "segregation_energy_eV": -0.08}, "change_in_work_of_separation_eV_per_guest": {"r²SCAN": 0.55, "PBEsol": 0.64, "RPBE": 0.39}, "at_this_coverage": {"r²SCAN": {"J_m2": 0.1, "percent_of_the_clean_work": 2.3}}, "agreement": "The methods agree on the sign. In r²SCAN, PBEsol and RPBE it raises the work of this parting, which isn't the easiest. They span 0.25 eV, or 39% of the largest."}, "notes_on_the_results": {"doubts": ["In r²SCAN, on the faces, the cell without the guest is magnetic, which may be an artefact.", "The clean Al3Sc parts more easily within itself, so this isn't where the joint would break, and its own atoms may also gain by staying on the other face."]}}, "structure": {"about": "The lowest form at the interface, relaxed in r²SCAN, in Å, from the guest outwards. The interface is normal to z.", "cell": [[8.669, 5.005, 0.0], [-8.669, 5.005, 0.0], [-2.89, 1.668, 25.415]], "atoms": "Cu 0.00 0.00 0.00; Al -2.82 0.02 0.07; Al -1.40 -2.45 0.07; Al 1.41 -2.45 0.07; Al -1.42 2.45 0.07; Al 2.83 0.02 0.07; Al 1.43 2.45 0.07; Al -1.41 -0.81 -2.36; Al 1.42 -0.81 -2.36; Al 0.00 1.64 -2.36; Ta 0.00 -1.64 2.39; Ta -1.42 0.83 2.39; Ta 1.43 0.83 2.39; N 0.00 0.00 3.87; Ta -2.91 -1.68 2.32; Ta 2.91 -1.68 2.32; Ta 0.00 3.36 2.32; Sc 0.00 -3.36 -2.40; Sc -2.91 1.69 -2.40; Sc 2.92 1.69 -2.40; N -1.44 -2.49 3.84; N -2.88 0.00 3.84; N 1.45 -2.49 3.84; N -1.43 2.51 3.84; N 2.89 0.00 3.84; N 1.44 2.51 3.84; Al 0.00 -4.95 0.07; Al -4.29 2.48 0.07; Al 4.29 2.48 0.07; Al -2.87 -3.30 -2.42; Al -4.29 -0.83 -2.42; Al 2.88 -3.30 -2.42; Ta -1.45 -4.15 2.39; Ta -4.32 0.83 2.39; Al 4.30 -0.83 -2.42; Ta -2.87 3.34 2.39; Al 1.43 4.15 -2.42; Ta 4.33 0.83 2.39; Ta 2.88 3.34 2.39; Al 0.00 -1.66 -4.76; Al -1.44 0.84 -4.76; Al 1.44 0.84 -4.76; Ta 0.00 -1.66 5.28; Ta -1.44 0.84 5.28; Ta 1.45 0.84 5.28; Sc -5.77 0.01 -0.15; Sc 5.78 0.01 -0.15; Sc -2.88 -1.66 -4.79; Sc 2.89 -1.66 -4.79; Sc 0.00 3.33 -4.79; Ta -2.89 -1.67 5.27; Ta 2.89 -1.67 5.27; Ta 0.00 3.34 5.27; N -4.33 2.50 3.84; N -4.33 -2.50 3.84; Al -1.44 -4.17 -4.78; Al -4.33 0.84 -4.78; Al 1.45 -4.17 -4.78; Al 4.34 0.84 -4.78; N 0.00 0.00 6.74; Ta -1.44 -4.17 5.28; Ta -4.33 0.84 5.28; Ta -2.89 3.34 5.28; Ta 4.34 0.84 5.28; N -5.78 0.00 3.85; N 5.78 0.00 3.85; Sc 0.00 0.00 -7.15; N -1.44 -2.50 6.73; N -2.89 0.00 6.73; N 1.45 -2.50 6.73; N -1.44 2.51 6.73; N 2.89 0.00 6.73; N 1.45 2.51 6.73; Ta -7.22 0.85 2.39; Al -5.78 -1.67 -4.78; Al 5.78 -1.66 -4.78; Al 7.25 -0.86 -2.42; Al -1.44 -2.50 -7.15; Al 1.44 -2.50 -7.15; Al -2.89 0.01 -7.15; Al -1.45 2.50 -7.15; Al 1.45 2.50 -7.15; Al 2.89 0.01 -7.15; Ta -5.78 -1.66 5.28; Ta 0.00 -1.66 8.19; Ta -1.44 0.84 8.19; Ta 1.45 0.84 8.19; N -4.33 -2.50 6.73; N -4.33 2.51 6.73; Al 0.00 -5.00 -7.15; Al 4.33 2.50 -7.15; Al 4.34 -2.50 -7.15; Ta -2.89 -1.66 8.19; Ta 2.89 -1.66 8.19; Ta 0.00 3.34 8.19; N -5.78 0.00 6.73; N 5.78 0.00 6.73; Ta -7.22 0.84 5.28; Sc -5.78 0.00 -7.17; Sc 5.78 0.00 -7.17; Ta -1.44 -4.17 8.18; Ta -4.33 0.84 8.18; Ta -2.89 3.34 8.18; Ta 4.34 0.84 8.18; N -8.67 0.01 3.84; N 0.00 0.00 9.62; Al -1.42 -0.82 -9.52; Al 1.43 -0.82 -9.52; Al 0.00 1.65 -9.52; N -1.45 -2.50 9.63; N -2.89 0.00 9.63; N 1.45 -2.50 9.63; N -1.44 2.51 9.63; N 2.89 0.00 9.63; N 1.44 2.51 9.63; Sc 0.00 -3.34 -9.55; Sc -2.89 1.67 -9.55; Sc 2.89 1.67 -9.55; Ta -5.78 -1.66 8.18; Al -4.35 -0.82 -9.52; Al 4.35 -0.82 -9.52; Al 2.89 -3.36 -9.52; N -4.32 -2.50 9.63; N 0.00 5.00 9.63; N -4.34 2.51 9.63; Ta -7.22 0.84 8.18; N -8.67 0.00 6.73; Ta 0.00 -1.67 11.08; Ta -1.44 0.84 11.08; Ta 1.45 0.84 11.08; N -5.78 0.00 9.62; N 5.78 0.00 9.62; Al 5.78 1.65 -9.52; Ta -2.89 -1.67 11.13; Ta 2.89 -1.67 11.13; Ta 0.00 3.34 11.13; Ta -1.44 -4.17 11.08; Ta -4.33 0.84 11.08; Ta -2.89 3.34 11.08; Ta 4.34 0.84 11.08; Al -7.20 -0.82 -9.52; Al 7.21 -0.82 -9.52; Al 0.00 -1.60 -12.01; Al -1.39 0.80 -12.01; Al 1.39 0.80 -12.01; Sc -2.89 -1.67 -11.82; Sc 2.89 -1.67 -11.82; Sc 0.00 3.34 -11.82; Ta -5.78 -1.67 11.08; Al -4.39 0.80 -12.01; Al 1.50 -4.20 -12.01; Al 4.39 0.80 -12.01; Ta -7.22 0.84 11.08; Al -5.78 -1.60 -12.01; Al 5.78 -1.60 -12.01; Al 7.17 0.80 -12.01"}, "run_times": ["relaxations with the learned potential PET-MAD, which propose the guest's sites, 3 runs (108 to 156 atoms): 130 to 157 s each on 16 vCPUs (AMD EPYC, Intel Xeon).", "r²SCAN relaxation, 12 runs (108 to 156 atoms): 79 to 1,311 s each on 8 vCPUs (AMD EPYC, AMD EPYC 9755, Intel Xeon).", "r²SCAN single point, with a search for lower electronic states, in the DFT code, 2 runs (108 atoms): 353 to 355 s each on 8 vCPUs (AMD EPYC, Intel Xeon).", "PBEsol stresses of the perfect crystal, for its lattice, in the DFT code (4 atoms): 5 s on 16 vCPUs (AMD EPYC).", "PBEsol single point, with a search for lower electronic states, in the DFT code, 2 runs (108 atoms): 137 to 424 s each on 8 vCPUs (AMD EPYC, Intel Xeon).", "RPBE stresses of the perfect crystal, for its lattice, in the DFT code (4 atoms): 5 s on 16 vCPUs (AMD EPYC).", "RPBE single point, with a search for lower electronic states, in the DFT code, 2 runs (108 atoms): 140 to 166 s each on 8 vCPUs (AMD EPYC, Intel Xeon).", "r²SCAN single point, with a search for lower electronic states, in the DFT code, 3 runs (156 atoms): 835 to 1,984 s each on 16 vCPUs (AMD EPYC, AMD EPYC 9755).", "PBEsol single point, with a search for lower electronic states, in the DFT code, 2 runs (156 atoms): 439 to 716 s each on 16 vCPUs (AMD EPYC, Intel Xeon).", "RPBE single point, with a search for lower electronic states, in the DFT code, 2 runs (156 atoms): 378 to 567 s each on 16 vCPUs (AMD EPYC).", "r²SCAN single point, with a search for lower electronic states, in the DFT code (156 atoms): 251 s on one H200.", "r²SCAN single point, with a search for lower electronic states, in the DFT code, 3 runs (156 atoms): 139 to 281 s each on one H100.", "PBEsol single point, with a search for lower electronic states, in the DFT code, 2 runs (156 atoms): 430 to 797 s each on 32 vCPUs (AMD EPYC).", "PBEsol single point, with a search for lower electronic states, in the DFT code (156 atoms): 45 s on one H200.", "RPBE single point, with a search for lower electronic states, in the DFT code, 2 runs (156 atoms): 607 to 742 s each on 32 vCPUs (AMD EPYC, Intel Xeon).", "RPBE single point, with a search for lower electronic states, in the DFT code (156 atoms): 47 s on one H200."]}